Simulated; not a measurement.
{"material": "amorphous Zn₀.₇Ti₀.₃O₁.₁₁N₀.₁₂ on monolayer MoTe₂", "family": "amorphous insulators on monolayer channels", "design": {"channel": "MoTe2", "host": "Zn", "guest": "Ti", "share": 0.3, "nitrogen": 0.1}, "what": "one periodic stack of amorphous Zn₀.₇Ti₀.₃O₁.₁₁N₀.₁₂ and monolayer MoTe₂, with two interfaces", "formula": "Mo12Ti23Zn54H8N10O89Te24", "method": "A stack is periodic, with one perfect trigonal prismatic sheet of 12 formula units between the two faces of a film of the insulator. The film was melted and quenched alone by the learned potential PET-MAD, with every mass set to 25 u, and four hydrogens on each face, which extra anions balance (two H₂O in an oxide). Restraints kept it within 21 Å, the anions apart, and each hydrogen on an anion near its face. That potential, with D3's dispersion, laid the sheet on the film and set the stack's height. Then r²SCAN+rVV10 relaxed its atoms for up to about eight steps at Γ, and r²SCAN at one other k-point lined up the sheet and the film's middle by the potentials at their atoms. The insulator's edges are medians over 6 cells of the glass alone, which PET-MAD quenched and r²SCAN relaxed. They are from PBE0 with 1/ε∞ of exact exchange, in one snapshot of PET-MAD's zero-point and 300 K vibrations. The sheet is cut from the 2H crystal, as r²SCAN+rVV10 relaxes that. Its edges are the free sheet's in HSE06, each moved as spin–orbit coupling moves r²SCAN's. The code is our DFT code, but for the crystal, the spin–orbit shifts and the glass's ε∞, which are VASP's.", "check_against_measurements": {"summary": "This method failed its check, against 20 barriers for holes by photoemission on MoS₂ and WS₂ of one or more layers. A change of insulator was 1.31 eV off (root mean square), where 0.5 was allowed and predicting no change gives 1.28. The values were 1.0 eV off, and the worst, one each of TiO₂ and ZnO, 2.5 eV. Three changes of channel on silica were 0.95 eV off, against 0.57. Six conduction edges by internal photoemission were from 0.4 eV too low to 1.4 eV too high. These figures are from before hydrogen was tethered to the anions in the melt. The channel's gap, which the barrier for electrons subtracts, is unchecked, as are the density, the permittivity and the bonds.", "properties": {}}, "caveats": ["The barriers rest on the dipoles of the film's faces, which the potential and the assumed amount of hydrogen set, and the standard errors leave that out. The potential feels no long-range field, and nothing keeps a film unpolarised. So a stack's barriers are for the film's middle, between faces whose own can differ by 2 eV. An insulator that is grown on a sheet may meet it quite differently, and its screening of the sheet's gap isn't included.", "A stack has a gap if r²SCAN gives it over 0.3 eV at its one k-point. The others are averaged in, and the mean is unsound if they are the majority.", "By our own rule, a cell is partly crystallised if its cations' strongest Bragg peak is over half a perfect crystal's. Glassy ones have 0.15 to 0.4 of it, and some lie between.", "The hybrid's gaps of these glasses can miss those of real films by about 2 eV either way. Silica's is 9.9 eV against a measured 8.9 (Afanas'ev and Stesmans, 2000).", "The quick quench leaves defects in some films, such as molecules of water, or silicon with under four anions."], "this_stack": {"electron_barrier_ev": 0.859, "hole_barrier_ev": 1.712, "r2scan_gap_at_one_k_point_ev": 1.493}, "mean_of_all_stacks": {"electron_barrier_ev": 0.998, "hole_barrier_ev": 1.577, "percent_with_a_gap": 100.0}, "partly_crystallised": false, "strongest_bragg_peak_of_the_cations": 0.255, "closest_pair_across_without_hydrogen": {"atoms": "Te–O", "angstrom": 3.08}, "hydrogens_on_no_anion": 0, "oxygens_with_two_or_more_hydrogens": 0, "quench_ps": 15.9, "structure_from_learned_potential": {"lattice_angstrom": [[12.271, 0.0, 0.0], [-6.135, 10.627, 0.0], [0.0, 0.0, 26.365]], "sites_fractional": [["Mo", 0.1237, 0.6528, 0.069], ["Te", 0.7899, 0.3141, 0.9997], ["Te", 0.7868, 0.3157, 0.1368], ["Mo", 0.29, 0.983, 0.0691], ["Te", 0.9573, 0.6511, 0.9998], ["Te", 0.952, 0.6462, 0.1348], ["Mo", 0.1249, 0.1498, 0.0696], ["Te", 0.7905, 0.817, 0.9999], ["Te", 0.7893, 0.8153, 0.1373], ["Mo", 0.2895, 0.4833, 0.0688], ["Te", 0.9551, 0.1491, 0.0038], ["Te", 0.9546, 0.1474, 0.1366], ["Mo", 0.4569, 0.8173, 0.069], ["Te", 0.1189, 0.4824, 0.003], ["Te", 0.124, 0.4866, 0.137], ["Mo", 0.4557, 0.3162, 0.068], ["Te", 0.1245, 0.9835, 0.0004], ["Te", 0.1235, 0.9825, 0.1379], ["Mo", 0.6244, 0.6504, 0.068], ["Te", 0.2879, 0.3159, 0.0001], ["Te", 0.2911, 0.3181, 0.137], ["Mo", 0.7868, 0.98, 0.0692], ["Te", 0.4561, 0.6504, 0.0002], ["Te", 0.4581, 0.6504, 0.1363], ["Mo", 0.623, 0.1489, 0.0683], ["Te", 0.2914, 0.817, 0.0009], ["Te", 0.2906, 0.817, 0.1375], ["Mo", 0.7882, 0.4809, 0.067], ["Te", 0.456, 0.1484, 0.0001], ["Te", 0.4574, 0.1511, 0.1368], ["Mo", 0.9564, 0.8174, 0.0685], ["Te", 0.6221, 0.4823, 0.9995], ["Te", 0.6234, 0.4829, 0.1357], ["Mo", 0.9543, 0.3168, 0.0703], ["Te", 0.6223, 0.9816, 0.9998], ["Te", 0.6225, 0.9834, 0.1373], ["Zn", 0.7929, 0.04, 0.5638], ["Zn", 0.1799, 0.3342, 0.8634], ["O", 0.2394, 0.2607, 0.708], ["O", 0.224, 0.9762, 0.2953], ["O", 0.0726, 0.946, 0.594], ["Ti", 0.5202, 0.0195, 0.5978], ["O", 0.8038, 0.688, 0.256], ["O", 0.7045, 0.8165, 0.4364], ["Zn", 0.1853, 0.7606, 0.4216], ["Zn", 0.7228, 0.1689, 0.7568], ["O", 0.0504, 0.4916, 0.5292], ["O", 0.1663, 0.3843, 0.7919], ["O", 0.7146, 0.9758, 0.8552], ["O", 0.4165, 0.9708, 0.5449], ["Zn", 0.8839, 0.552, 0.7946], ["Zn", 0.1461, 0.0803, 0.2793], ["Ti", 0.8794, 0.0799, 0.3073], ["Zn", 0.0874, 0.9796, 0.5249], ["O", 0.2803, 0.0146, 0.8233], ["O", 0.1679, 0.7262, 0.3459], ["O", 0.8021, 0.8753, 0.5652], ["O", 0.9477, 0.0005, 0.6762], ["O", 0.3044, 0.5344, 0.7021], ["O", 0.9894, 0.8943, 0.8587], ["Zn", 0.6585, 0.5814, 0.2971], ["Zn", 0.819, 0.8829, 0.4916], ["Zn", 0.8681, 0.8472, 0.2832], ["Ti", 0.9666, 0.3634, 0.2758], ["O", 0.4233, 0.968, 0.6556], ["Zn", 0.2378, 0.9781, 0.7549], ["Zn", 0.2642, 0.4244, 0.462], ["O", 0.9728, 0.0222, 0.2679], ["Zn", 0.1312, 0.091, 0.6608], ["O", 0.4445, 0.0952, 0.7362], ["O", 0.245, 0.4026, 0.536], ["O", 0.6781, 0.7718, 0.6588], ["O", 0.0461, 0.7455, 0.7704], ["N", 0.8678, 0.7209, 0.6713], ["Zn", 0.4534, 0.8756, 0.3368], ["Zn", 0.6238, 0.8482, 0.8072], ["Ti", 0.0231, 0.357, 0.7658], ["O", 0.0423, 0.5771, 0.4203], ["O", 0.7379, 0.9098, 0.3039], ["O", 0.41, 0.9921, 0.3665], ["Ti", 0.018, 0.9501, 0.4068], ["O", 0.9172, 0.6405, 0.5349], ["O", 0.367, 0.5388, 0.2643], ["Ti", 0.4535, 0.9425, 0.7291], ["O", 0.7931, 0.0372, 0.4891], ["Zn", 0.4951, 0.5049, 0.5021], ["Zn", 0.6389, 0.9037, 0.6677], ["O", 0.3542, 0.0818, 0.4423], ["Ti", 0.7484, 0.5392, 0.5322], ["O", 0.0805, 0.7401, 0.237], ["O", 0.8506, 0.185, 0.2709], ["O", 0.2182, 0.6831, 0.8232], ["O", 0.1377, 0.8925, 0.4015], ["Zn", 0.4476, 0.17, 0.8066], ["O", 0.3734, 0.2025, 0.6193], ["Zn", 0.0214, 0.8112, 0.7063], ["Zn", 0.0057, 0.7509, 0.8724], ["Ti", 0.0318, 0.5698, 0.3515], ["Zn", 0.0491, 0.4834, 0.6652], ["Zn", 0.8038, 0.5493, 0.6472], ["O", 0.8841, 0.8722, 0.3642], ["N", 0.1781, 0.9672, 0.6879], ["O", 0.2523, 0.2332, 0.8402], ["O", 0.8881, 0.5659, 0.3311], ["Zn", 0.9074, 0.1916, 0.6563], ["Zn", 0.7413, 0.3975, 0.3074], ["O", 0.8792, 0.2331, 0.7962], ["Ti", 0.8709, 0.9983, 0.7336], ["O", 0.1568, 0.6594, 0.6899], ["O", 0.6153, 0.1915, 0.5975], ["O", 0.3045, 0.8487, 0.7613], ["O", 0.9747, 0.8881, 0.4731], ["O", 0.5516, 0.8493, 0.3844], ["N", 0.894, 0.2146, 0.5852], ["Zn", 0.6501, 0.7251, 0.5867], ["Zn", 0.6804, 0.2663, 0.477], ["O", 0.3707, 0.8046, 0.276], ["Ti", 0.6883, 0.8172, 0.3643], ["O", 0.8758, 0.4275, 0.2501], ["Zn", 0.3182, 0.6921, 0.6634], ["O", 0.7551, 0.8344, 0.7567], ["O", 0.7968, 0.0914, 0.3754], ["Ti", 0.3736, 0.2291, 0.4731], ["O", 0.3721, 0.4361, 0.6233], ["Zn", 0.4119, 0.7089, 0.4442], ["Zn", 0.4627, 0.6341, 0.7337], ["Ti", 0.1458, 0.2364, 0.3849], ["O", 0.1526, 0.2309, 0.6151], ["Zn", 0.912, 0.6161, 0.2582], ["O", 0.7567, 0.5676, 0.76], ["O", 0.4837, 0.6863, 0.8028], ["O", 0.1727, 0.8146, 0.8957], ["O", 0.9194, 0.492, 0.6213], ["O", 0.2352, 0.1437, 0.5236], ["Ti", 0.8031, 0.2408, 0.3821], ["O", 0.025, 0.1668, 0.8812], ["Zn", 0.5383, 0.2844, 0.5762], ["O", 0.7097, 0.3182, 0.7571], ["Ti", 0.0199, 0.5946, 0.5661], ["O", 0.0295, 0.2063, 0.336], ["O", 0.3548, 0.6984, 0.5924], ["O", 0.0895, 0.3356, 0.2372], ["Zn", 0.8791, 0.1016, 0.8376], ["O", 0.6293, 0.9603, 0.5999], ["Zn", 0.3064, 0.7769, 0.5394], ["Zn", 0.4239, 0.5194, 0.3678], ["Zn", 0.5941, 0.0315, 0.8568], ["Zn", 0.5347, 0.4727, 0.6448], ["Zn", 0.0196, 0.4403, 0.4596], ["Ti", 0.296, 0.2623, 0.5764], ["O", 0.4805, 0.3274, 0.774], ["N", 0.6039, 0.4097, 0.2767], ["Zn", 0.6234, 0.631, 0.4255], ["Zn", 0.9395, 0.1749, 0.4616], ["O", 0.6858, 0.5668, 0.5912], ["O", 0.4107, 0.1965, 0.3513], ["O", 0.6691, 0.2515, 0.3556], ["N", 0.4534, 0.3433, 0.5315], ["Zn", 0.2397, 0.36, 0.2752], ["Ti", 0.7284, 0.7009, 0.7118], ["O", 0.1111, 0.5184, 0.2955], ["O", 0.1588, 0.0926, 0.3623], ["O", 0.6383, 0.4034, 0.6685], ["N", 0.3227, 0.7874, 0.4656], ["O", 0.1571, 0.7459, 0.582], ["Zn", 0.0864, 0.555, 0.8725], ["O", 0.6831, 0.5769, 0.48], ["O", 0.7337, 0.3797, 0.5341], ["O", 0.0905, 0.3335, 0.4387], ["Zn", 0.113, 0.0686, 0.8408], ["O", 0.2696, 0.3812, 0.3488], ["O", 0.2803, 0.2341, 0.2556], ["Ti", 0.2684, 0.017, 0.3613], ["Ti", 0.3371, 0.5402, 0.5805], ["Ti", 0.6333, 0.4036, 0.7402], ["N", 0.4294, 0.5642, 0.4422], ["N", 0.2095, 0.4995, 0.8856], ["Zn", 0.9013, 0.8579, 0.6205], ["Zn", 0.4174, 0.9703, 0.4677], ["O", 0.0273, 0.0989, 0.43], ["O", 0.5503, 0.2951, 0.4425], ["O", 0.7748, 0.0679, 0.7047], ["Zn", 0.3029, 0.2937, 0.7741], ["Zn", 0.1694, 0.8768, 0.6242], ["Zn", 0.8, 0.3003, 0.5827], ["Ti", 0.5134, 0.1717, 0.3939], ["Zn", 0.2237, 0.8222, 0.282], ["O", 0.4288, 0.9048, 0.8748], ["Zn", 0.3697, 0.1013, 0.6732], ["O", 0.2939, 0.2852, 0.4353], ["Zn", 0.3358, 0.6135, 0.8391], ["O", 0.9289, 0.3687, 0.3471], ["O", 0.5795, 0.1806, 0.8519], ["Zn", 0.4343, 0.2845, 0.2872], ["O", 0.5846, 0.9975, 0.7736], ["Zn", 0.069, 0.3305, 0.569], ["N", 0.6014, 0.6428, 0.3512], ["Ti", 0.1438, 0.6775, 0.759], ["Ti", 0.2855, 0.8643, 0.8468], ["O", 0.978, 0.0611, 0.7851], ["O", 0.4983, 0.6211, 0.5526], ["Zn", 0.2809, 0.6293, 0.2774], ["Ti", 0.2128, 0.376, 0.6743], ["N", 0.0348, 0.329, 0.6963], ["O", 0.0137, 0.5067, 0.769], ["Zn", 0.667, 0.9845, 0.4344], ["O", 0.5942, 0.0971, 0.4435], ["O", 0.4756, 0.8057, 0.7022], ["O", 0.5675, 0.5618, 0.7115], ["O", 0.1722, 0.4688, 0.6175], ["O", 0.8433, 0.295, 0.4477], ["O", 0.9443, 0.5761, 0.8634], ["H", 0.0734, 0.808, 0.221], ["H", 0.6209, 0.4163, 0.2387], ["H", 0.411, 0.5647, 0.2323], ["H", 0.0492, 0.2516, 0.2232], ["H", 0.003, 0.152, 0.9168], ["H", 0.9152, 0.8757, 0.8395], ["H", 0.6564, 0.2553, 0.8421], ["H", 0.2416, 0.5198, 0.9219]]}, "structure_after_r2scan": {"lattice_angstrom": [[12.271, 0.0, 0.0], [-6.135, 10.627, 0.0], [0.0, 0.0, 26.365]], "sites_fractional": [["Mo", 0.1002, 0.6941, 0.0678], ["Te", 0.752, 0.3585, 0.9962], ["Te", 0.748, 0.3588, 0.1382], ["Mo", 0.2392, 0.0131, 0.0677], ["Te", 0.9197, 0.6938, 0.004], ["Te", 0.9168, 0.6906, 0.1289], ["Mo", 0.0982, 0.1913, 0.0686], ["Te", 0.7522, 0.8589, 0.9962], ["Te", 0.7512, 0.8575, 0.1389], ["Mo", 0.2369, 0.5111, 0.0671], ["Te", 0.9162, 0.1924, 0.0077], ["Te", 0.9149, 0.1902, 0.1308], ["Mo", 0.4204, 0.8742, 0.0675], ["Te", 0.0818, 0.5264, 0.9978], ["Te", 0.0864, 0.5269, 0.139], ["Mo", 0.4194, 0.3723, 0.0668], ["Te", 0.0856, 0.0262, 0.9969], ["Te", 0.0854, 0.0246, 0.1389], ["Mo", 0.5997, 0.6921, 0.0672], ["Te", 0.2501, 0.3558, 0.9973], ["Te", 0.2541, 0.36, 0.1377], ["Mo", 0.735, 0.0087, 0.0679], ["Te", 0.4187, 0.6928, 0.0046], ["Te", 0.4183, 0.6919, 0.1299], ["Mo", 0.5991, 0.1915, 0.0669], ["Te", 0.2538, 0.8608, 0.997], ["Te", 0.2552, 0.8612, 0.1381], ["Mo", 0.7366, 0.5113, 0.0663], ["Te", 0.4188, 0.1916, 0.0039], ["Te", 0.4201, 0.1931, 0.1305], ["Mo", 0.9179, 0.873, 0.0675], ["Te", 0.5845, 0.5259, 0.9956], ["Te", 0.5848, 0.5252, 0.1379], ["Mo", 0.9166, 0.3742, 0.0688], ["Te", 0.5854, 0.0248, 0.9959], ["Te", 0.585, 0.0261, 0.139], ["Zn", 0.8102, 0.0334, 0.5646], ["Zn", 0.1721, 0.3323, 0.8692], ["O", 0.2572, 0.2627, 0.7119], ["O", 0.2281, 0.9642, 0.2959], ["O", 0.0708, 0.9287, 0.5911], ["Ti", 0.5421, 0.0194, 0.5968], ["O", 0.804, 0.6752, 0.2541], ["O", 0.7064, 0.8078, 0.4364], ["Zn", 0.1915, 0.7499, 0.4225], ["Zn", 0.7137, 0.196, 0.782], ["O", 0.0576, 0.4831, 0.5263], ["O", 0.1744, 0.3835, 0.7943], ["O", 0.7239, 0.9626, 0.8532], ["O", 0.4248, 0.9581, 0.5486], ["Zn", 0.8679, 0.5102, 0.7961], ["Zn", 0.1505, 0.0691, 0.2817], ["Ti", 0.8842, 0.0581, 0.3135], ["Zn", 0.0963, 0.9742, 0.5223], ["O", 0.2774, 0.0072, 0.823], ["O", 0.1858, 0.7182, 0.346], ["O", 0.8052, 0.8635, 0.5651], ["O", 0.9648, 0.9628, 0.6839], ["O", 0.319, 0.5304, 0.701], ["O", 0.9966, 0.8916, 0.8567], ["Zn", 0.6623, 0.5702, 0.2974], ["Zn", 0.8239, 0.8709, 0.4913], ["Zn", 0.8624, 0.8372, 0.2751], ["Ti", 0.9749, 0.3591, 0.2761], ["O", 0.4635, 0.9907, 0.658], ["Zn", 0.2444, 0.9711, 0.7518], ["Zn", 0.278, 0.4174, 0.4637], ["O", 0.9772, 0.0138, 0.268], ["Zn", 0.1317, 0.0683, 0.6519], ["O", 0.4482, 0.099, 0.7396], ["O", 0.2589, 0.389, 0.5371], ["O", 0.676, 0.758, 0.6609], ["O", 0.0639, 0.7583, 0.7684], ["N", 0.8692, 0.6987, 0.6689], ["Zn", 0.4507, 0.8581, 0.3346], ["Zn", 0.6454, 0.8188, 0.8129], ["Ti", 0.0314, 0.3555, 0.7656], ["O", 0.047, 0.569, 0.4197], ["O", 0.7384, 0.8932, 0.3009], ["O", 0.4158, 0.9789, 0.3661], ["Ti", 0.0263, 0.9447, 0.4071], ["O", 0.9243, 0.6364, 0.54], ["O", 0.3671, 0.5272, 0.2605], ["Ti", 0.4707, 0.9515, 0.73], ["O", 0.8014, 0.0267, 0.49], ["Zn", 0.5111, 0.5024, 0.5034], ["Zn", 0.6528, 0.9015, 0.6734], ["O", 0.3616, 0.0688, 0.4419], ["Ti", 0.7607, 0.5219, 0.5293], ["O", 0.0789, 0.7209, 0.2356], ["O", 0.8489, 0.18, 0.2917], ["O", 0.2249, 0.6706, 0.8152], ["O", 0.1409, 0.8796, 0.4011], ["Zn", 0.4447, 0.1679, 0.808], ["O", 0.4014, 0.2115, 0.6189], ["Zn", 0.025, 0.8153, 0.7028], ["Zn", 0.0055, 0.7426, 0.8567], ["Ti", 0.0413, 0.5645, 0.3507], ["Zn", 0.0658, 0.4786, 0.6642], ["Zn", 0.8077, 0.5238, 0.6491], ["O", 0.8919, 0.8853, 0.3639], ["N", 0.1972, 0.9629, 0.6822], ["O", 0.2472, 0.23, 0.8472], ["O", 0.8969, 0.5575, 0.3298], ["Zn", 0.9167, 0.1911, 0.6576], ["Zn", 0.7447, 0.3838, 0.3065], ["O", 0.885, 0.236, 0.7965], ["Ti", 0.8855, 0.9874, 0.7352], ["O", 0.1717, 0.6571, 0.6876], ["O", 0.6376, 0.191, 0.5887], ["O", 0.3175, 0.8513, 0.7607], ["O", 0.9784, 0.8756, 0.4722], ["O", 0.5502, 0.8333, 0.3823], ["N", 0.9107, 0.2063, 0.5852], ["Zn", 0.6321, 0.7571, 0.5886], ["Zn", 0.6989, 0.2506, 0.4705], ["O", 0.3748, 0.7992, 0.2713], ["Ti", 0.6897, 0.8092, 0.3636], ["O", 0.8722, 0.409, 0.2502], ["Zn", 0.3366, 0.6908, 0.6665], ["O", 0.767, 0.8241, 0.759], ["O", 0.7987, 0.0619, 0.3787], ["Ti", 0.3875, 0.2205, 0.4718], ["O", 0.3856, 0.4293, 0.624], ["Zn", 0.4189, 0.6994, 0.4445], ["Zn", 0.4734, 0.6262, 0.7352], ["Ti", 0.1593, 0.2311, 0.3875], ["O", 0.1688, 0.2211, 0.6162], ["Zn", 0.9105, 0.6008, 0.2568], ["O", 0.7629, 0.5837, 0.7644], ["O", 0.4929, 0.6712, 0.805], ["O", 0.1655, 0.7795, 0.887], ["O", 0.9301, 0.4768, 0.6202], ["O", 0.25, 0.1332, 0.5241], ["Ti", 0.8211, 0.2223, 0.37], ["O", 0.0142, 0.179, 0.8882], ["Zn", 0.5606, 0.2898, 0.5747], ["O", 0.7226, 0.3529, 0.7741], ["Ti", 0.0281, 0.5832, 0.5654], ["O", 0.0319, 0.1869, 0.3426], ["O", 0.3719, 0.6916, 0.5955], ["O", 0.083, 0.3092, 0.2395], ["Zn", 0.8873, 0.1009, 0.837], ["O", 0.6372, 0.9408, 0.5995], ["Zn", 0.319, 0.7642, 0.5413], ["Zn", 0.43, 0.5103, 0.3688], ["Zn", 0.5903, 0.9987, 0.8528], ["Zn", 0.5435, 0.4541, 0.6465], ["Zn", 0.0254, 0.4275, 0.4563], ["Ti", 0.3136, 0.2578, 0.5746], ["O", 0.4781, 0.3322, 0.7834], ["N", 0.6081, 0.3985, 0.2767], ["Zn", 0.634, 0.6239, 0.4254], ["Zn", 0.9434, 0.163, 0.4578], ["O", 0.6819, 0.4987, 0.5909], ["O", 0.4213, 0.1844, 0.3508], ["O", 0.6829, 0.2378, 0.355], ["N", 0.4649, 0.3361, 0.5286], ["Zn", 0.2439, 0.3494, 0.2742], ["Ti", 0.7395, 0.6907, 0.7122], ["O", 0.1162, 0.5163, 0.2894], ["O", 0.1691, 0.0841, 0.3637], ["O", 0.6443, 0.3899, 0.6807], ["N", 0.3283, 0.776, 0.4674], ["O", 0.1671, 0.7327, 0.5814], ["Zn", 0.1019, 0.5741, 0.8762], ["O", 0.6954, 0.5731, 0.4807], ["O", 0.7692, 0.376, 0.522], ["O", 0.106, 0.3271, 0.4388], ["Zn", 0.1314, 0.0597, 0.842], ["O", 0.2755, 0.3729, 0.348], ["O", 0.2833, 0.2223, 0.2563], ["Ti", 0.2742, 0.0036, 0.3616], ["Ti", 0.3478, 0.5302, 0.5824], ["Ti", 0.6286, 0.4203, 0.7484], ["N", 0.4404, 0.5572, 0.4427], ["N", 0.2147, 0.5049, 0.8886], ["Zn", 0.8962, 0.8236, 0.6151], ["Zn", 0.422, 0.9588, 0.4706], ["O", 0.0482, 0.095, 0.4358], ["O", 0.5618, 0.2796, 0.4411], ["O", 0.7978, 0.0528, 0.7007], ["Zn", 0.2975, 0.2985, 0.7813], ["Zn", 0.1753, 0.8642, 0.6212], ["Zn", 0.8239, 0.2974, 0.5753], ["Ti", 0.5222, 0.1556, 0.3925], ["Zn", 0.2233, 0.8095, 0.2801], ["O", 0.4246, 0.8815, 0.8711], ["Zn", 0.3849, 0.1066, 0.6734], ["O", 0.3103, 0.2808, 0.4344], ["Zn", 0.3401, 0.6049, 0.8391], ["O", 0.9546, 0.3734, 0.3477], ["O", 0.5855, 0.1601, 0.8465], ["Zn", 0.4376, 0.2731, 0.2872], ["O", 0.6025, 0.0164, 0.7727], ["Zn", 0.085, 0.3154, 0.5695], ["N", 0.6089, 0.634, 0.3516], ["Ti", 0.1459, 0.673, 0.7554], ["Ti", 0.2871, 0.8517, 0.8407], ["O", 0.989, 0.0634, 0.7875], ["O", 0.5097, 0.6159, 0.5535], ["Zn", 0.2875, 0.6244, 0.2711], ["Ti", 0.2274, 0.3673, 0.6758], ["N", 0.0499, 0.3233, 0.6971], ["O", 0.0148, 0.5021, 0.7614], ["Zn", 0.6707, 0.9691, 0.4362], ["O", 0.5959, 0.0775, 0.4447], ["O", 0.4873, 0.8092, 0.706], ["O", 0.5744, 0.5481, 0.713], ["O", 0.184, 0.4591, 0.6164], ["O", 0.8575, 0.2719, 0.4379], ["O", 0.9463, 0.5683, 0.8597], ["H", 0.0705, 0.7844, 0.2173], ["H", 0.6246, 0.4056, 0.2385], ["H", 0.4175, 0.5513, 0.2301], ["H", 0.0417, 0.2219, 0.2289], ["H", 0.9785, 0.1807, 0.9208], ["H", 0.9255, 0.8833, 0.8377], ["H", 0.6254, 0.2251, 0.8718], ["H", 0.2513, 0.5274, 0.9242]]}, "definitions": "The barrier for holes is the channel's valence edge less the insulator's, and that for electrons is the insulator's conduction edge less the channel's. By our own rule, the glass's valence edge passes over one filled level for every 20 anions, which in oxides usually puts it 0.2 to 0.7 eV under the highest, and with nitrogen can put it further. Its conduction edge passes over up to as many empty levels that are spread over fewer than ten atoms.", "run_times": ["r²SCAN and HSE06 on the channel in our DFT code, 2 runs (3 to 12 atoms): 17 to 235 s each on 16 vCPUs (AMD EPYC, Intel Xeon).", "melt, quench and vibrations of the glass with PET-MAD, 6 runs (127 atoms): 1,674 to 3,552 s each on 4 vCPUs (AMD EPYC, Intel Xeon).", "r²SCAN relaxation of the glass in our DFT code, 6 runs (127 atoms): 300 to 844 s each on 16 vCPUs (AMD EPYC, Intel Xeon).", "levels of the glass in our DFT code, once with HSE06 and twice with dielectric-dependent PBE0, 6 runs (127 atoms): 489 to 1,199 s each on 16 vCPUs (AMD EPYC, Intel Xeon).", "melt and quench of the film with PET-MAD, 16 runs (184 atoms): 2,825 to 3,711 s each on 4 vCPUs (AMD EPYC).", "relaxation of the sheet on the film with PET-MAD and D3, 16 runs (220 atoms): 609 to 1,200 s each on 4 vCPUs (AMD EPYC).", "r²SCAN+rVV10 relaxation of the stack in our DFT code, 16 runs (220 atoms): 137 to 630 s each on 16 vCPUs (AMD EPYC, Intel Xeon)."]}